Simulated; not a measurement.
{"case": "P in place of Ge or Si at the interface of Ge on Si₀.₂₅Ge₀.₇₅(001)", "method": "The results below are calculated by density functional theory, and not measured. Each follows the name of its functional. The learned potential PET-MAD relaxed 232 starting structures. From its lowest and displacements of the best, r²SCAN in our DFT code (PAW, 500 eV, Gaussian smearing of 0.1 eV) relaxed 23 to 0.02 eV/Å on a shifted 3×3 k-mesh, and gave the listed sites' values on 7×7. The cell keeps the clean superlattice's size. HSE06, also in our DFT code, ran on the whole cell at r²SCAN's structures. Its value is its difference from r²SCAN on 2×2, added to r²SCAN's. Taking that on 2×2 with another shift instead moves the energies and shifts that are given by up to 0.03 eV. Band edges are the bulk crystal's in the same functional, placed in the cell by the potential at its atoms. For the lower density, only each region's lowest site, and any undistorted rival of a distorted one, were relaxed again by r²SCAN in a wider cell, with spin where they had it and values on 4×4. The meshes leave a change of under about 0.03 eV between the densities unresolved. A site has spin only where a moment is given. Nothing has spin–orbit coupling.", "check_against_measurements": "Eight partition energies, of B, P and As between Si or Ge and SiGe and of Be and Zn at junctions on GaAs and InP, were compared with values worked out from measured concentrations, after scaling to the measured alloy where that differed. r²SCAN had the preferred side right in all eight and missed them by 0.05 eV (root mean square), and HSE06 by 0.07 eV, against 0.12 eV for guessing no preference. Arsenic was tested only against Ge, and the values on Si are means over two ordered alloys, of which that with 25% Ge gave P no preference. No measurement tested the segregation energies to the interface itself, the shifts, the offsets, any interstitial, any other dopant or host, or any other sort of junction.", "numerical_checks": "In 13 cases at such junctions, r²SCAN single points in VASP came within 0.02 eV of our DFT code's for one segregation energy each and any shift, and a finer k-mesh moved those by up to 0.02 eV. A longer search found no lower site for that energy. In eight more, with Li, Na, Cu, Br, Tl, Pb, Sc and Cd, r²SCAN in VASP came within 0.03 eV.", "limits": "This is one ordered interface at 0 K, with one dopant atom in each cell. It has no steps, dislocations, vacancies, clusters or second phases, which can dominate a real sample, and nothing tests whether so much of the dopant would dissolve.", "interface": "Calculated figures here are r²SCAN's, unless another method is named. The cell is a coherent (001) superlattice of 28 Å of Si₀.₂₅Ge₀.₇₅ and 29 Å of Ge, in the diamond structure, at r²SCAN's lattice constant of Si₀.₂₅Ge₀.₇₅ (a = 5.610 Å). The Ge is compressed by 1.2% in the plane. The Si₀.₂₅Ge₀.₇₅ is an ordered stand-in for the random alloy, in which every atom has one Si and three Ge neighbours. Its planes come in pairs, alternately of pure Ge and half Si, and it ends at both faces in one plane of pure Ge. The atoms and the period were relaxed in r²SCAN from the ideal lattice's sites. No intermixed or stepped interface was tried, and there are no dislocations.", "definitions": "The segregation energy is that of the cell with P on the lowest site found at the interface, less that with it on the lowest found in one side's interior, both in place of Ge or Si. It is negative where the dopant prefers the interface, which reaches from about 3.7 Å under the boundary to 2.9 Å over it. The boundary is the height at which Si₀.₂₅Ge₀.₇₅, below, meets Ge. The energies in sites count from that lowest site at the interface. Every cell is neutral and has one dopant, so in an interior too the dopants form a sheet. Its carriers can pass to the other side, 1 to 2 nm away, so that reference isn't a bulk crystal's at a set Fermi level. The shift is the rise that the dopant gives to the bands of Ge against those of Si₀.₂₅Ge₀.₇₅, from the electrostatic potential at each side's deep atoms, followed along its slope to the boundary. Only one of the cell's two interfaces is doped. An offset is the edge of Ge less that of Si₀.₂₅Ge₀.₇₅. P was also tried as an interstitial, with DFT only where the potential put that near the lowest. Sites that replace different atoms are compared at the chemical potentials that the crystals SiGe₃ and Ge set.", "warnings": ["The alloy is one ordered arrangement. In r²SCAN two such alloys on Si departed from a steady trend with Ge by about 0.1 eV in the conduction offset and 0.06 eV in donors' energies, so smaller values needn't have a random alloy's sign."], "dopant_density_in_1e14_per_cm2": 1.59, "segregation_energy_eV": {"from the interior of Si₀.₂₅Ge₀.₇₅": {"r2SCAN": -0.01, "HSE06": -0.01}, "from the interior of Ge": {"r2SCAN": -0.09, "HSE06": -0.08}}, "band_offset_shift_eV": {"r2SCAN": null, "HSE06": null}, "lowest_site_at_the_interface": {"relaxed_in": "r2SCAN", "place": "the third atomic layer of Si₀.₂₅Ge₀.₇₅", "sort": "in place of Ge", "height_over_the_boundary_A": -3.5, "neighbours": "1 Si at 2.36 Å and 3 Ge at 2.44 to 2.46 Å", "replaces_atom": 71}, "partition_energy_eV": {"inside Ge less inside Si₀.₂₅Ge₀.₇₅": {"r2SCAN": 0.08, "HSE06": 0.07}}, "band_offsets_eV": {"r2SCAN": {"clean": {"valence": 0.2, "conduction": 0.07}}, "HSE06": {"clean": {"valence": 0.21, "conduction": 0.06}}}, "at_a_lower_density_in_r2SCAN": {"dopant_density_in_1e14_per_cm2": 0.79, "segregation_energy_eV": {"from the interior of Si₀.₂₅Ge₀.₇₅": 0.0, "from the interior of Ge": -0.02}, "band_offset_shift_eV": null, "neighbours_at_the_interface": "1 Si at 2.35 Å and 3 Ge at 2.43 to 2.44 Å"}, "sites": [{"relaxed_in": "r2SCAN", "place": "the interior of Si₀.₂₅Ge₀.₇₅", "sort": "in place of Ge", "height_over_the_boundary_A": -16.1, "neighbours": "1 Si at 2.36 Å and 3 Ge at 2.44 to 2.45 Å", "replaces_atom": 33, "counts_as_the_interface": false, "energy_eV": {"r2SCAN": 0.01, "HSE06": 0.01}}, {"relaxed_in": "r2SCAN", "place": "the interior of Si₀.₂₅Ge₀.₇₅", "sort": "in place of Si", "height_over_the_boundary_A": -14.7, "neighbours": "1 Si at 2.35 Å and 3 Ge at 2.44 Å", "replaces_atom": 37, "counts_as_the_interface": false, "energy_eV": {"r2SCAN": 0.07}}, {"relaxed_in": "r2SCAN", "place": "the sixth atomic layer of Si₀.₂₅Ge₀.₇₅", "sort": "in place of Ge", "height_over_the_boundary_A": -7.7, "neighbours": "1 Si at 2.36 Å and 3 Ge at 2.44 to 2.45 Å", "replaces_atom": 59, "counts_as_the_interface": false, "energy_eV": {"r2SCAN": -0.01}}, {"relaxed_in": "r2SCAN", "place": "the third atomic layer of Si₀.₂₅Ge₀.₇₅", "sort": "in place of Ge", "height_over_the_boundary_A": -3.5, "neighbours": "1 Si at 2.36 Å and 3 Ge at 2.44 to 2.46 Å", "replaces_atom": 71, "counts_as_the_interface": true, "energy_eV": {"r2SCAN": 0.0, "HSE06": 0.0}, "band_offset_shift_eV": {"r2SCAN": null, "HSE06": null}}, {"relaxed_in": "r2SCAN", "place": "the second atomic layer of Si₀.₂₅Ge₀.₇₅", "sort": "in place of Si", "height_over_the_boundary_A": -2.1, "neighbours": "1 Si at 2.35 Å and 3 Ge at 2.44 to 2.45 Å", "replaces_atom": 73, "counts_as_the_interface": true, "energy_eV": {"r2SCAN": 0.06}, "band_offset_shift_eV": {"r2SCAN": null}}, {"relaxed_in": "r2SCAN", "place": "the second atomic layer of Si₀.₂₅Ge₀.₇₅", "sort": "in place of Ge", "height_over_the_boundary_A": -2.1, "neighbours": "1 Si at 2.36 Å and 3 Ge at 2.45 to 2.46 Å", "replaces_atom": 75, "counts_as_the_interface": true, "energy_eV": {"r2SCAN": 0.01, "HSE06": 0.01}, "band_offset_shift_eV": {"r2SCAN": null, "HSE06": null}}, {"relaxed_in": "r2SCAN", "place": "the first atomic layer of Si₀.₂₅Ge₀.₇₅", "sort": "in place of Ge", "height_over_the_boundary_A": -0.7, "neighbours": "1 Si at 2.36 Å and 3 Ge at 2.44 to 2.45 Å", "replaces_atom": 77, "counts_as_the_interface": true, "energy_eV": {"r2SCAN": 0.03}, "band_offset_shift_eV": {"r2SCAN": null}}, {"relaxed_in": "r2SCAN", "place": "the interior of Ge", "sort": "in place of Ge", "height_over_the_boundary_A": 13.6, "neighbours": "4 Ge at 2.44 Å", "replaces_atom": 117, "counts_as_the_interface": false, "energy_eV": {"r2SCAN": 0.09, "HSE06": 0.08}}], "change_in_an_electrons_potential_energy": {"about": "In r²SCAN, with the dopant on that lowest site: the median over the other atoms in slices of 4 Å, against the deep atoms of Si₀.₂₅Ge₀.₇₅.", "height_over_the_boundary_A": [-26, -22, -18, -14, -11, -6, -2, 2, 6, 10, 14, 18, 22, 26], "eV": [0.05, 0.05, 0.03, 0.01, -0.03, -0.13, -0.14, -0.08, -0.03, 0.0, 0.02, 0.03, 0.04, 0.05]}, "why_null": ["For r²SCAN's shift, HSE06's shift, the lower density's shift and a shift in sites: the doped cell has a partly filled band or bent bands, so that the shift depends on where it's read."], "structures": {"about": "Cartesian positions in Å, both relaxed in r²SCAN. The doped one has the lowest site at the interface, and began from PET-MAD's relaxed structure. Atoms count from 1.", "cell": [[7.9337, 0.0, 0.0], [0.0, 7.9337, 0.0], [0.0, 0.0, 56.6369]], "boundary_z": 28.04, "clean": ["Ge 3.970 2.015 0.713", "Ge 0.004 5.982 0.713", "Ge 3.971 5.920 0.713", "Ge 0.004 1.953 0.713", "Si 0.030 0.001 2.122", "Si 3.997 3.967 2.122", "Ge 3.938 0.001 2.108", "Ge -0.028 3.967 2.108", "Si 1.968 0.000 3.495", "Si 5.935 3.967 3.495", "Ge 5.970 0.001 3.479", "Ge 2.004 3.967 3.479", "Ge 1.986 1.965 4.889", "Ge 5.952 5.932 4.889", "Ge 1.985 5.969 4.889", "Ge 5.952 2.003 4.889", "Ge 3.969 2.007 6.322", "Ge 0.002 5.974 6.322", "Ge 3.969 5.927 6.322", "Ge 0.002 1.960 6.322", "Si 0.023 0.000 7.724", "Si 3.990 3.967 7.724", "Ge 3.944 0.000 7.723", "Ge -0.023 3.967 7.723", "Si 1.964 0.000 9.097", "Si 5.931 3.967 9.097", "Ge 5.973 0.000 9.094", "Ge 2.006 3.967 9.094", "Ge 1.984 1.962 10.497", "Ge 5.951 5.929 10.497", "Ge 1.984 5.972 10.497", "Ge 5.950 2.005 10.497", "Ge 3.967 2.005 11.931", "Ge 0.001 5.972 11.931", "Ge 3.967 5.928 11.930", "Ge 0.000 1.961 11.930", "Si 0.020 0.000 13.332", "Si 3.988 3.967 13.331", "Ge 3.945 0.000 13.333", "Ge -0.022 3.967 13.333", "Si 1.962 0.000 14.704", "Si 5.929 3.967 14.705", "Ge 5.972 -0.001 14.704", "Ge 2.006 3.966 14.704", "Ge 1.983 1.961 16.106", "Ge 5.949 5.928 16.106", "Ge 1.982 5.972 16.105", "Ge 5.949 2.005 16.106", "Ge 3.966 2.004 17.539", "Ge -0.001 5.971 17.539", "Ge 3.966 5.928 17.539", "Ge -0.001 1.961 17.539", "Si 0.019 0.000 18.939", "Si 3.986 3.966 18.939", "Ge 3.944 -0.001 18.942", "Ge -0.023 3.966 18.942", "Si 1.960 -0.001 20.312", "Si 5.927 3.966 20.312", "Ge 5.972 -0.001 20.313", "Ge 2.005 3.966 20.313", "Ge 1.981 1.960 21.714", "Ge 5.948 5.926 21.714", "Ge 1.981 5.973 21.714", "Ge 5.948 2.006 21.714", "Ge 3.964 2.002 23.147", "Ge -0.003 5.969 23.147", "Ge 3.964 5.931 23.147", "Ge -0.003 1.964 23.147", "Si 0.015 0.000 24.541", "Si 3.982 3.966 24.541", "Ge 3.946 -0.001 24.557", "Ge -0.021 3.966 24.557", "Si 1.952 -0.001 25.914", "Si 5.919 3.966 25.914", "Ge 5.978 -0.001 25.928", "Ge 2.011 3.966 25.929", "Ge 1.978 1.952 27.324", "Ge 5.945 5.919 27.324", "Ge 1.978 5.980 27.323", "Ge 5.945 2.013 27.323", "Ge 3.962 1.975 28.755", "Ge -0.005 5.942 28.755", "Ge 3.962 5.959 28.755", "Ge -0.005 1.992 28.755", "Ge -0.013 0.000 30.176", "Ge 3.954 3.967 30.176", "Ge 3.972 0.000 30.192", "Ge 0.005 3.967 30.192", "Ge 1.976 0.000 31.605", "Ge 5.943 3.967 31.606", "Ge 5.951 0.000 31.622", "Ge 1.984 3.967 31.621", "Ge 1.980 1.980 33.043", "Ge 5.947 5.946 33.044", "Ge 1.980 5.954 33.043", "Ge 5.947 1.987 33.043", "Ge 3.964 1.982 34.473", "Ge -0.003 5.949 34.473", "Ge 3.964 5.952 34.473", "Ge -0.003 1.985 34.473", "Ge -0.004 0.001 35.902", "Ge 3.963 3.967 35.901", "Ge 3.966 0.000 35.904", "Ge -0.001 3.967 35.904", "Ge 1.981 0.000 37.332", "Ge 5.948 3.967 37.331", "Ge 5.949 0.000 37.334", "Ge 1.982 3.967 37.334", "Ge 1.982 1.983 38.762", "Ge 5.948 5.950 38.762", "Ge 1.981 5.951 38.762", "Ge 5.948 1.984 38.762", "Ge 3.965 1.984 40.192", "Ge -0.002 5.950 40.192", "Ge 3.965 5.951 40.192", "Ge -0.002 1.984 40.192", "Ge -0.001 0.000 41.621", "Ge 3.966 3.967 41.622", "Ge 3.966 0.000 41.622", "Ge -0.001 3.967 41.622", "Ge 1.983 0.001 43.051", "Ge 5.950 3.967 43.052", "Ge 5.950 0.001 43.051", "Ge 1.983 3.968 43.051", "Ge 1.983 1.985 44.481", "Ge 5.950 5.951 44.481", "Ge 1.983 5.951 44.481", "Ge 5.950 1.984 44.481", "Ge 3.966 1.984 45.911", "Ge 0.000 5.951 45.911", "Ge 3.966 5.950 45.911", "Ge 0.000 1.983 45.911", "Ge 0.001 0.000 47.342", "Ge 3.968 3.967 47.342", "Ge 3.966 0.001 47.340", "Ge 0.000 3.967 47.340", "Ge 1.985 0.001 48.772", "Ge 5.952 3.968 48.772", "Ge 5.949 0.001 48.769", "Ge 1.983 3.968 48.769", "Ge 1.984 1.986 50.200", "Ge 5.951 5.953 50.200", "Ge 1.985 5.950 50.200", "Ge 5.951 1.983 50.200", "Ge 3.968 1.988 51.630", "Ge 0.001 5.955 51.630", "Ge 3.968 5.947 51.630", "Ge 0.001 1.980 51.630", "Ge 0.006 0.001 53.068", "Ge 3.972 3.967 53.068", "Ge 3.965 0.000 53.051", "Ge -0.002 3.968 53.052", "Ge 1.995 0.001 54.497", "Ge 5.961 3.967 54.498", "Ge 5.944 0.001 54.481", "Ge 1.976 3.968 54.481", "Ge 1.987 1.993 55.918", "Ge 5.954 5.960 55.918", "Ge 1.987 5.942 55.918", "Ge 5.954 1.975 55.918"], "doped": ["Ge 3.992 2.099 0.702", "Ge 0.025 6.066 0.702", "Ge 3.992 6.004 0.702", "Ge 0.025 2.037 0.702", "Si 0.052 0.085 2.112", "Si 4.018 4.052 2.112", "Ge 3.959 0.085 2.098", "Ge -0.008 4.052 2.098", "Si 1.988 0.085 3.485", "Si 5.955 4.052 3.485", "Ge 5.991 0.085 3.469", "Ge 2.024 4.052 3.470", "Ge 2.005 2.050 4.879", "Ge 5.972 6.017 4.879", "Ge 2.005 6.054 4.879", "Ge 5.972 2.087 4.879", "Ge 3.988 2.092 6.312", "Ge 0.021 6.059 6.312", "Ge 3.988 6.012 6.312", "Ge 0.021 2.045 6.312", "Si 0.042 0.085 7.715", "Si 4.009 4.052 7.715", "Ge 3.963 0.085 7.713", "Ge -0.004 4.052 7.713", "Si 1.982 0.086 9.088", "Si 5.949 4.052 9.088", "Ge 5.991 0.086 9.085", "Ge 2.024 4.052 9.084", "Ge 2.001 2.048 10.487", "Ge 5.968 6.014 10.488", "Ge 2.001 6.057 10.487", "Ge 5.968 2.090 10.488", "Ge 3.984 2.091 11.921", "Ge 0.018 6.059 11.921", "Ge 3.984 6.014 11.921", "Ge 0.018 2.046 11.921", "Si 0.037 0.086 13.324", "Si 4.004 4.053 13.322", "Ge 3.959 0.085 13.324", "Ge -0.006 4.053 13.322", "Si 1.976 0.085 14.699", "Si 5.946 4.052 14.694", "Ge 5.988 0.085 14.694", "Ge 2.021 4.052 14.693", "Ge 1.996 2.049 16.097", "Ge 5.967 6.012 16.095", "Ge 1.996 6.055 16.098", "Ge 5.967 2.092 16.095", "Ge 3.982 2.094 17.527", "Ge 0.013 6.050 17.534", "Ge 3.983 6.009 17.527", "Ge 0.013 2.052 17.533", "Si 0.035 0.085 18.921", "Si 4.004 4.052 18.933", "Ge 3.960 0.085 18.923", "Ge -0.013 4.050 18.956", "Si 1.977 0.084 20.288", "Si 5.923 4.050 20.326", "Ge 5.988 0.084 20.290", "Ge 2.037 4.051 20.317", "Ge 1.992 2.029 21.702", "Ge 5.966 6.028 21.708", "Ge 1.992 6.073 21.702", "Ge 5.965 2.074 21.709", "Ge 3.973 2.081 23.139", "Ge 0.016 6.050 23.133", "Ge 3.973 6.018 23.138", "Ge 0.016 2.049 23.132", "Si 0.051 0.083 24.508", "Si 4.001 4.050 24.551", "P 3.959 0.082 24.542", "Ge 0.001 4.050 24.539", "Si 2.003 0.082 25.861", "Si 5.946 4.049 25.897", "Ge 6.002 0.083 25.908", "Ge 2.028 4.049 25.915", "Ge 2.024 2.026 27.287", "Ge 5.958 5.999 27.300", "Ge 2.025 6.072 27.286", "Ge 5.959 2.100 27.301", "Ge 3.988 2.057 28.743", "Ge 0.029 6.045 28.709", "Ge 3.988 6.040 28.743", "Ge 0.029 2.054 28.711", "Ge 0.016 0.082 30.152", "Ge 3.981 4.049 30.162", "Ge 4.000 0.082 30.176", "Ge 0.040 4.050 30.141", "Ge 2.002 0.082 31.585", "Ge 5.982 4.050 31.572", "Ge 5.981 0.082 31.600", "Ge 2.005 4.050 31.597", "Ge 2.008 2.064 33.021", "Ge 5.979 6.026 33.017", "Ge 2.008 6.035 33.021", "Ge 5.979 2.073 33.017", "Ge 3.994 2.067 34.448", "Ge 0.025 6.032 34.452", "Ge 3.994 6.033 34.449", "Ge 0.025 2.068 34.452", "Ge 0.024 0.083 35.881", "Ge 3.991 4.050 35.879", "Ge 3.996 0.083 35.881", "Ge 0.027 4.050 35.883", "Ge 2.010 0.083 37.309", "Ge 5.975 4.050 37.311", "Ge 5.976 0.083 37.314", "Ge 2.010 4.050 37.313", "Ge 2.009 2.066 38.742", "Ge 5.976 6.033 38.743", "Ge 2.009 6.034 38.742", "Ge 5.976 2.067 38.743", "Ge 3.992 2.067 40.173", "Ge 0.026 6.034 40.173", "Ge 3.992 6.034 40.173", "Ge 0.026 2.067 40.173", "Ge 0.025 0.083 41.604", "Ge 3.992 4.050 41.604", "Ge 3.992 0.083 41.603", "Ge 0.025 4.050 41.604", "Ge 2.009 0.084 43.034", "Ge 5.976 4.051 43.034", "Ge 5.975 0.084 43.034", "Ge 2.008 4.051 43.035", "Ge 2.008 2.067 44.465", "Ge 5.975 6.034 44.465", "Ge 2.008 6.034 44.465", "Ge 5.975 2.067 44.465", "Ge 3.991 2.068 45.896", "Ge 0.025 6.035 45.895", "Ge 3.991 6.034 45.896", "Ge 0.025 2.067 45.895", "Ge 0.025 0.084 47.327", "Ge 3.992 4.051 47.328", "Ge 3.991 0.084 47.325", "Ge 0.024 4.051 47.325", "Ge 2.009 0.084 48.758", "Ge 5.976 4.051 48.758", "Ge 5.973 0.084 48.755", "Ge 2.006 4.051 48.755", "Ge 2.008 2.069 50.187", "Ge 5.975 6.036 50.187", "Ge 2.008 6.033 50.187", "Ge 5.975 2.066 50.187", "Ge 3.991 2.072 51.618", "Ge 0.024 6.039 51.618", "Ge 3.991 6.031 51.618", "Ge 0.024 2.064 51.618", "Ge 0.028 0.084 53.056", "Ge 3.995 4.051 53.056", "Ge 3.987 0.084 53.040", "Ge 0.020 4.051 53.040", "Ge 2.017 0.084 54.486", "Ge 5.984 4.051 54.486", "Ge 5.966 0.084 54.470", "Ge 1.999 4.051 54.470", "Ge 2.008 2.077 55.907", "Ge 5.975 6.044 55.908", "Ge 2.008 6.026 55.907", "Ge 5.975 2.059 55.908"]}, "run_times": ["r²SCAN relaxation in our DFT code, 24 runs (160 atoms): 164 to 1,129 s each on 16 vCPUs (AMD EPYC, Intel Xeon).", "search of the dopant's sites with the learned potential PET-MAD (160 atoms): 769 s on 16 vCPUs (AMD EPYC).", "r²SCAN single point in our DFT code, 12 runs (2 to 160 atoms): 6 to 161 s each on 16 vCPUs (AMD EPYC).", "r²SCAN single point in our DFT code, 17 runs (160 atoms): 223 to 301 s each on 32 vCPUs (AMD EPYC).", "HSE06 single point in our DFT code, 10 runs (160 atoms): 125 to 204 s each on 32 vCPUs (AMD EPYC).", "HSE06 single point in our DFT code, 2 runs (2 to 8 atoms): 11 to 18 s each on 16 vCPUs (AMD EPYC).", "r²SCAN relaxation in our DFT code, 4 runs (320 atoms): 189 to 500 s each on 32 vCPUs (AMD EPYC).", "r²SCAN single point in our DFT code, 4 runs (320 atoms): 336 to 513 s each on 60 vCPUs (Intel Xeon).", "r²SCAN band edges of a bulk crystal in our DFT code, 4 runs (2 to 8 atoms): 4 to 10 s each on 16 vCPUs (AMD EPYC).", "HSE06 band edges of a bulk crystal in our DFT code, 2 runs (2 to 8 atoms): 7 to 23 s each on 16 vCPUs (AMD EPYC)."]}